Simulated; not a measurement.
{"formula": "SrIrGe", "space_group": "P-6m2", "property": "Bader charges", "method": {"name": "r²SCAN, with Bader's analysis of the density", "program": "our DFT code", "known_error": "In our tests on over 100 crystals, our DFT code's and VASP's mean charges of an element differed by 0.01 e in the median, and by about 0.3 e at most, in perchlorates, where our DFT code's match a calculation with all the electrons."}, "notes": ["A Bader charge is not an oxidation state: in a salt it's usually smaller, and in an alloy it also counts how the atoms share the space.", "Our own script averages the atoms' charges, and gives any maximum of the density on a bond between two like atoms of a non-metal or metalloid to those atoms.", "Electrons between the atoms, as in an electride, count as an atom's unless the density has a maximum there.", "The values leave out spin–orbit coupling."], "caution": "The crystal's structure or ground state is in some doubt; see the notes after the results.", "values": {"mean_charges_e": {"Sr": 1.42, "Ir": -1.35, "Ge": -0.07}, "mean_basin_volumes_Å3": {"Sr": 19.2, "Ir": 30.4, "Ge": 21.6}}, "structure": {"cell": {"a": 4.174, "c": 4.718}, "sites": [["Sr", "1a", 0, 0, 0], ["Ir", "1d", "1/3", "2/3", 0.5], ["Ge", "1f", "2/3", "1/3", 0.5]], "relaxed_in": "r²SCAN", "starting_structure": "a calculated one from the Alexandria database"}, "ground_state": {"method": "r²SCAN", "program": "our DFT code", "energy_above_hull_meV_per_atom": 62, "magnetic_order": "none"}, "notes_on_the_results": {"notes": ["The remaining notes are on the crystal's structure and ground state.", "Another structure of this formula, one from Alexandria in space group P4/nmm, lies 50 meV per atom below the crystal."]}, "run_times": {"this_property": ["Our DFT code, r²SCAN single point with Bader charges (3 atoms, 3,584 k-points): 33 s on 4 vCPUs (Intel Xeon)."]}}